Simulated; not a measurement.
{"formula": "Ba2SmInTe5", "space_group": "Cmc2_1", "property": "the gap's shift by zero-point motion and by warming, and its slope", "method": {"name": "the gap with temperature, starting from the crystal as relaxed in r²SCAN+rVV10", "program": "VASP 6.6.1; our DFT code; the learned potential PET-OMat", "settings": {"functional": "r2SCAN"}, "run_in": "r²SCAN", "in_general": "Second-order perturbation theory (Allen, Heine and Cardona, non-adiabatic) shifts the ground state's band edges by PBEsol's or r²SCAN's harmonic phonons, corrected for long polar waves. Thermal expansion comes from a learned potential, which relaxes the crystal itself, and its effect from the ground state's method. Anharmonicity, spin–orbit coupling and excitons are omitted. PBE's zero-point shifts mostly lie within 25% of measured ones (Miglio and others, 2020), and slopes are usually too gentle. A run that names no functional takes r²SCAN where the tool allows that for the crystal, and otherwise PBEsol. In our tests on 15 crystals, r²SCAN's zero-point shifts were 40% over measured ones at the median. PBEsol's shifts are ABINIT's or Quantum ESPRESSO 7.5's, with our own pseudopotentials. r²SCAN's are VASP's, from displaced supercells. Our scripts join the sums and work out α, the expansion, supercells' force constants and, outside ABINIT, the longest waves.", "caveats": ["Its expansion is a learned potential's. Such potentials' expansions are typically 10 to 20% off measurement, and they often err on which axis expands more.", "Our PAW files hold the 4f electrons of Sm in the core, as those of a trivalent ion, so its 4f moments and levels are left out unless a method treats that shell by name."]}, "values": {"zero-point_shift_of_the_gap_with_r²SCAN's_phonons_in_meV": null, "shift_of_the_gap_at_300_K_from_the_static_crystal's_with_r²SCAN's_phonons_in_meV": null, "change_of_the_gap_with_temperature_near_300_K_with_r²SCAN's_phonons_in_meV/K": null, "change_of_the_gap_with_temperature_near_300_K_at_a_fixed_lattice_with_r²SCAN's_phonons_in_meV/K": -0.483, "zero-point_shift_of_the_gap_at_a_fixed_lattice_with_r²SCAN's_phonons_in_meV": -63, "shift_of_the_gap_at_300_K_at_a_fixed_lattice_with_r²SCAN's_phonons_in_meV": -179, "band_gap_at_300_K_with_r²SCAN's_phonons_in_eV": null, "Fröhlich_coupling_α_of_the_more_strongly_coupled_carrier_with_r²SCAN's_phonons": 1.5}, "structure": {"cell": {"a": 4.571, "b": 20.313, "c": 14.19}, "sites": [["Ba", "4a", 0, 0.1186, 0], ["Ba", "4a", 0, 0.1292, 0.3657], ["Sm", "4a", 0, 0.2091, 0.6646], ["In", "4a", 0, 0.4437, 0.2482], ["Te", "4a", 0, 0.0474, 0.6315], ["Te", "4a", 0, 0.2923, 0.018], ["Te", "4a", 0, 0.3107, 0.3204], ["Te", "4a", 0, 0.358, 0.6808], ["Te", "4a", 0, 0.4959, 0.9205]], "relaxed_in": "r²SCAN+rVV10", "starting_structure": "a measured one from the Crystallography Open Database"}, "notes_on_the_results": {"notes": ["The gap with temperature, by the non-adiabatic theory of Allen, Heine and Cardona in VASP, with r²SCAN's electrons and harmonic phonons in the ground state's own cell. Between the ground state's band edges this calculation has a gap of 1.02 eV.", "At a fixed lattice, zero-point motion moves the valence edge (at Γ) by +31 meV and the conduction edge (at Γ) by −32, and so the gap by −63. At 300 K these are +89, −89 and −179 meV.", "For comparison, the long-range field of polar phonons alone would bind a hole by 24 meV (α = 1.5, with ⟨√m⟩² = 0.72 electron masses), and an electron by 15 meV (α = 0.91, with ⟨√m⟩² = 0.24 electron masses). That is Fröhlich's αħω, with ε∞ = 7.7, ε₀ = 14.5 and a mean polar phonon of 16 meV. The Born charges and ε∞ are by perturbation theory in our DFT code, with r²SCAN.", "The phonons' mean energy is 11 meV. The atoms' root mean square displacements along one axis at 0 and 300 K are, in pm: In 4.4 and 12.6; Te 4.2 and 11.6; Ba 4.3 and 12.2; Sm 3.9 and 11.2.", "The thermal expansion is by the quasi-harmonic approximation to first order, in the learned potential PET-OMat, on a structure that the potential relaxed and DFT didn't. Put on the ground state's own cell, it changes the volume by +0.28% at 0 K and +1.50% at 300 K, by which temperature it has changed a by +0.37%, b by +0.14% and c by +0.98%. In r²SCAN+rVV10 that moves the gap by −4 and −9 meV, with a slope of −0.022 meV/K near 300 K. Such potentials' expansions are typically 10 to 20% off measurement, and they often err on which axis expands more. No other learned potential that this tool uses knows all its elements, to check that by.", "At a fixed lattice, the gap changes by −0.483 meV/K near 300 K. With the expansion's −4 and −9 meV, its shifts at 0 and 300 K would be −67 and −188 meV, with a slope of −0.505 meV/K, but those totals count as no value.", "The phonons were calculated in one supercell, of 108 atoms and with one wave vector for its electrons, and interpolated to a mesh of 16×16×6, with a correction for longer polar waves. Halving that mesh moves the shifts at 0 and 300 K by 15 and 10 meV, and the slope by 0.02 meV/K. The sum's broadening, of 20 meV, makes the polar phonons' part of the slope a tenth or two too steep. The interpolation has the atoms' dipoles but not their quadrupoles, which overstates the piezoelectric coupling to sound, and can steepen the gap's fall by a few hundredths of a meV/K. Spin–orbit coupling is left out, which with Te can change an edge and its shift."]}, "run_times": {"this_calculation": ["Our DFT code, r²SCAN single point (18 atoms, 40 k-points): 75 s on 4 vCPUs (AMD EPYC).", "Our DFT code, r²SCAN DFPT permittivity and Born charges with their ground state (18 atoms, 40 k-points, 192-point k-mesh for the field's response in a reduced basis): 10 min on 16 vCPUs (AMD EPYC).", "The learned potential PET-OMat, relaxation, and quasi-harmonic phonons in supercells (18-atom unit cell): 2.4 min on 4 vCPUs (AMD EPYC).", "Our DFT code, r²SCAN+rVV10 single point, 4 runs (18 atoms, 81 k-points): 19 to 36 s each on 16 vCPUs, summing to 1.9 min.", "Our DFT code, r²SCAN+rVV10 single point with band energies, 4 runs (18 atoms, bands at 21 k-points): from 15 s (20 k-points) to 34 s (40 k-points) on 16 vCPUs, summing to 92 s.", "Our DFT code, r²SCAN+rVV10 single point with band energies (18 atoms, 20 k-points, bands at 5 k-points): 64 s on 4 vCPUs (Intel Xeon)."]}}